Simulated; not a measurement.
{"material": "amorphous SiO₂/largely crystalline HfO₂ with an oxide layer of 50% Rb and 50% Ta", "family": "dipole layers between amorphous silica and largely crystalline hafnia", "design": {"dopant": "Rb", "codopant": "Ta", "share": 50}, "added_cations_1e14_per_cm2": {"Rb": 3.63, "Ta": 3.63}, "method": "Learned potentials made this structure. NEP89 quenched the two films, and PET-MAD relaxed them, and then, with every mass set to 25 u, melted the middle of the stack at 5000 K, held it at 3200 K for 4.5 ps, cooled it to 1400 K in 9 ps and then to 100 K, and relaxed it. r²SCAN at 500 eV (PAW, Γ point, dipole correction) then relaxed it for up to 12 steps, towards 0.12 eV/Å. Atoms tagged 0 stayed where the potentials put them, and those tagged 2 moved as one body. The undoped stacks' and crystalline oxides' values were calculated beforehand in the DFT code, with the same PAW files. A threshold shift is the vacuum step of a blank, which is the same stack with a layer of HfO₂, less this stack's.", "check_against_measurements": "This method missed its check: for six elements, differences between mean shifts were 0.32 V off, where 0.25 was allowed and predicting no change gives 0.44. That supports a large change's direction, and not its size. The other quantities are unchecked. No measured shift was compared for Rb.", "limits": "There is no silicon channel, gate metal or fixed charge, and the layer was put at the interface by hand. The potentials have no explicit long-range electrostatics. PET-MAD's energies favour large dipoles more than r²SCAN's do, so it probably exaggerates differences between layers. The slab's free faces can set its gap. The melt's height is fixed by an assumed volume for each oxide, which the added thickness mostly repeats.", "note": "This is one small glass. Its step scatters from glass to glass by 0.6 to 1.2 V, depending on the layer, so only the mean of many is a prediction. A state's shares are as the DFT code divides it among the atoms, and another division would give other shares.", "zero_of_the_shifts": "The blank only adds HfO₂ to HfO₂, which should shift nothing, yet its vacuum step lies 0.26 ± 0.05 V from that of the stack with no layer, for an unknown cause. So the zero of these shifts is unsure by about that much, and those from the blank were mostly more negative than the measured ones.", "threshold_shift_of_all_cells_V": {"mean": -1.18, "standard_error": 0.084, "cells": 128, "mean_from_the_stack_with_no_layer": -0.916}, "r2SCAN": {"vacuum_step_hafnia_less_silica_eV": -0.753, "slab_gap_eV": 2.262, "highest_filled_state_shares": {"O": 0.95, "Si": 0.05, "Hf": 0.0, "Ta": 0.0, "Rb": 0.0}, "lowest_empty_state_shares": {"O": 0.36, "Si": 0.0, "Hf": 0.09, "Ta": 0.55, "Rb": 0.0}, "threshold_shift_V": -0.791, "largest_force_left_eV_per_angstrom": 0.114, "dopants": {"Rb": {"effective_coordination_number": 6.79, "oxygen_bond_angstrom": 3.113, "share_of_its_oxygens_on_Si": 0.68, "share_of_its_oxygens_on_Hf": 0.39}, "Ta": {"effective_coordination_number": 5.57, "oxygen_bond_angstrom": 1.976, "share_of_its_oxygens_on_Si": 0.14, "share_of_its_oxygens_on_Hf": 0.86}}, "Si_O_Si_bridges": 44, "oxygens_on_one_Si": 8, "O_O_bonds": 0}, "structure_from_the_learned_potentials": {"cell_angstrom": [10.5, 10.5, 30.0], "elements": "O Si Si Si O O O Si O O O O O O O Si O O Si Si O O Si O O Si O O Si O Si O Si O Si O O O Si O O O O O Si Si O O O Si O O O O Si O O Si O O O O O Si O Si O Si Si Si O O O O O Hf O Hf O O Hf Hf Hf Hf Hf O O O Hf O O O O Hf O Hf O O O O O O O O O O O O O Hf O Hf Hf O Hf Hf O O O O Hf Hf O O O Hf O O Hf O Hf Hf Hf O O O Hf O O O O Hf O O O O Ta O Rb Ta Rb O O O Rb Rb O O Ta Ta O O O O", "tags": "11101010011010101100010010001110100001111110111101101010100001010011101011112111111121212122222122121222122212212221111121112221112222112212212111111111111111111111", "positions_angstrom": [[0.896, 7.405, 13.637], [7.431, 8.99, 10.706], [3.502, 6.438, 11.765], [6.634, 8.382, 7.745], [5.939, 3.293, 13.636], [3.826, 2.789, 9.06], [8.856, 9.865, 10.785], [9.465, 2.589, 8.513], [0.504, 2.255, 8.049], [0.467, 7.319, 16.54], [4.729, 7.196, 12.479], [0.215, 10.23, 8.006], [7.707, 7.43, 10.842], [9.564, 5.928, 6.325], [8.015, 3.0, 12.196], [0.152, 10.073, 6.371], [9.948, 1.27, 12.274], [5.69, 5.769, 14.636], [8.408, 1.641, 6.076], [4.251, 2.934, 7.52], [5.741, 6.997, 7.747], [6.407, 9.307, 11.942], [5.97, 5.375, 7.668], [7.142, 5.053, 6.604], [5.291, 7.121, 16.864], [5.689, 0.572, 6.338], [8.088, 7.968, 7.202], [10.138, 7.206, 8.636], [10.285, 0.017, 11.289], [10.495, 7.448, 11.101], [4.109, 3.742, 10.382], [8.391, 1.663, 7.711], [1.548, 4.436, 11.456], [6.766, 9.087, 9.187], [2.854, 0.858, 6.384], [1.548, 0.157, 5.712], [4.211, 0.313, 5.668], [0.903, 0.611, 10.199], [10.265, 6.289, 10.018], [4.109, 3.834, 15.355], [3.998, 5.43, 10.518], [1.999, 4.919, 16.939], [2.669, 3.308, 11.128], [4.683, 4.481, 7.221], [8.057, 6.122, 11.697], [5.344, 8.651, 13.081], [4.268, 9.707, 13.506], [9.349, 2.442, 10.087], [3.076, 2.492, 6.459], [5.62, 4.203, 14.937], [1.08, 5.285, 10.094], [6.43, 4.784, 9.104], [9.064, 5.385, 10.612], [9.149, 4.119, 8.116], [6.256, 6.988, 15.559], [2.651, 0.53, 7.994], [2.382, 5.426, 12.475], [9.586, 7.378, 7.102], [9.504, 0.503, 5.677], [8.792, 3.213, 5.677], [6.974, 1.133, 5.487], [5.364, 3.114, 11.187], [6.045, 9.573, 6.832], [6.532, 3.665, 12.172], [5.433, 1.809, 7.375], [8.686, 4.574, 6.622], [0.742, 9.581, 12.198], [1.08, 7.992, 12.163], [9.5, 2.709, 11.665], [1.196, 0.878, 8.628], [4.036, 4.725, 18.434], [10.424, 8.464, 6.205], [9.78, 8.1, 18.787], [4.902, 2.687, 20.806], [6.608, 0.162, 18.799], [1.597, 1.027, 18.352], [10.212, 1.285, 22.698], [4.907, 1.328, 19.132], [5.073, 5.25, 20.546], [3.034, 7.402, 18.733], [4.98, 6.562, 18.836], [9.915, 9.127, 16.928], [10.352, 3.653, 20.361], [6.716, 4.036, 20.385], [6.712, 5.064, 24.086], [7.034, 5.328, 18.6], [4.964, 9.016, 24.45], [1.362, 5.006, 19.778], [4.964, 7.648, 22.98], [8.6, 10.449, 20.298], [3.208, 3.814, 22.5], [6.712, 6.532, 22.692], [10.216, 3.813, 22.503], [10.212, 5.062, 24.089], [3.21, 1.284, 22.695], [10.274, 9.196, 20.479], [4.959, 3.767, 24.451], [1.465, 9.013, 24.452], [9.643, 5.588, 18.232], [10.211, 6.532, 22.696], [3.009, 2.51, 19.004], [1.464, 3.766, 24.463], [1.461, 0.955, 24.513], [8.462, 0.959, 24.512], [2.51, 7.695, 11.364], [8.458, 6.211, 24.51], [6.719, 3.811, 22.503], [4.963, 0.957, 24.505], [4.879, 10.363, 20.653], [4.963, 2.398, 22.979], [6.72, 9.061, 22.497], [1.313, 6.247, 18.068], [1.462, 7.647, 22.977], [1.461, 6.209, 24.51], [8.463, 7.65, 22.978], [9.77, 6.875, 14.755], [8.483, 2.667, 20.773], [6.194, 8.232, 14.48], [10.363, 1.959, 19.15], [1.327, 10.338, 20.071], [10.212, 10.31, 24.083], [3.15, 9.068, 20.218], [1.52, 2.802, 20.993], [8.551, 5.231, 20.633], [3.214, 6.533, 22.696], [6.714, 10.313, 24.082], [10.214, 9.062, 22.496], [1.417, 7.941, 20.878], [6.626, 9.333, 20.348], [4.894, 7.889, 20.6], [1.461, 2.4, 22.986], [8.464, 2.402, 22.984], [3.211, 10.309, 24.082], [8.467, 3.767, 24.461], [7.78, 6.609, 16.08], [1.047, 10.125, 17.06], [3.211, 5.062, 24.087], [6.716, 1.284, 22.692], [0.222, 3.725, 12.077], [4.964, 6.21, 24.513], [8.466, 9.016, 24.453], [3.245, 4.022, 20.348], [3.211, 9.061, 22.495], [9.6, 4.895, 15.53], [9.233, 8.764, 15.151], [8.71, 3.014, 17.666], [8.402, 6.635, 19.356], [1.957, 2.191, 16.687], [3.08, 8.66, 15.818], [8.325, 1.42, 18.911], [2.662, 1.382, 13.459], [8.731, 6.435, 13.117], [3.389, 10.399, 18.622], [8.483, 7.879, 20.908], [2.862, 7.259, 8.384], [6.851, 0.681, 15.278], [6.742, 5.23, 11.95], [4.725, 2.04, 17.213], [8.354, 4.634, 16.849], [3.348, 3.381, 17.048], [8.836, 0.27, 17.502], [6.843, 7.773, 19.001], [6.781, 3.886, 16.02], [6.68, 2.549, 19.039]]}, "structure_after_r2SCAN": {"cell_angstrom": [10.5, 10.5, 30.0], "elements": "O Si Si Si O O O Si O O O O O O O Si O O Si Si O O Si O O Si O O Si O Si O Si O Si O O O Si O O O O O Si Si O O O Si O O O O Si O O Si O O O O O Si O Si O Si Si Si O O O O O Hf O Hf O O Hf Hf Hf Hf Hf O O O Hf O O O O Hf O Hf O O O O O O O O O O O O O Hf O Hf Hf O Hf Hf O O O O Hf Hf O O O Hf O O Hf O Hf Hf Hf O O O Hf O O O O Hf O O O O Ta O Rb Ta Rb O O O Rb Rb O O Ta Ta O O O O", "tags": "11101010011010101100010010001110100001111110111101101010100001010011101011112111111121212122222122121222122212212221111121112221112222112212212111111111111111111111", "positions_angstrom": [[0.921, 7.404, 13.591], [7.456, 9.003, 10.685], [3.517, 6.463, 11.718], [6.634, 8.382, 7.745], [5.946, 3.307, 13.569], [3.826, 2.789, 9.06], [8.875, 9.877, 10.77], [9.465, 2.589, 8.513], [0.504, 2.255, 8.049], [0.427, 7.365, 16.44], [4.743, 7.238, 12.411], [0.215, 10.23, 8.006], [7.729, 7.442, 10.795], [9.564, 5.928, 6.325], [8.05, 3.023, 12.181], [0.152, 10.073, 6.371], [9.971, 1.278, 12.269], [5.705, 5.803, 14.512], [8.408, 1.641, 6.076], [4.251, 2.934, 7.52], [5.741, 6.997, 7.747], [6.433, 9.335, 11.908], [5.97, 5.375, 7.668], [7.142, 5.053, 6.604], [5.256, 7.138, 16.735], [5.689, 0.572, 6.338], [8.088, 7.968, 7.202], [10.138, 7.206, 8.636], [10.299, 0.028, 11.28], [10.51, 7.442, 11.077], [4.163, 3.764, 10.348], [8.391, 1.663, 7.711], [1.593, 4.451, 11.432], [6.766, 9.087, 9.187], [2.854, 0.858, 6.384], [1.548, 0.157, 5.712], [4.211, 0.313, 5.668], [0.924, 0.618, 10.197], [10.285, 6.28, 10.001], [4.087, 3.909, 15.235], [4.02, 5.451, 10.487], [1.974, 4.981, 16.788], [2.724, 3.338, 11.122], [4.683, 4.481, 7.221], [8.05, 6.12, 11.628], [5.344, 8.691, 13.01], [4.264, 9.751, 13.418], [9.372, 2.432, 10.085], [3.076, 2.492, 6.459], [5.612, 4.243, 14.84], [1.105, 5.284, 10.067], [6.43, 4.784, 9.104], [9.076, 5.378, 10.573], [9.149, 4.119, 8.116], [6.249, 7.015, 15.454], [2.651, 0.53, 7.994], [2.411, 5.458, 12.451], [9.586, 7.378, 7.102], [9.504, 0.503, 5.677], [8.792, 3.213, 5.677], [6.974, 1.133, 5.487], [5.402, 3.085, 11.136], [6.045, 9.573, 6.832], [6.559, 3.663, 12.11], [5.433, 1.809, 7.375], [8.686, 4.574, 6.622], [0.754, 9.584, 12.18], [1.096, 8.0, 12.12], [9.536, 2.721, 11.658], [1.196, 0.878, 8.628], [4.008, 4.744, 18.297], [10.424, 8.464, 6.205], [9.695, 8.18, 18.636], [4.855, 2.731, 20.638], [6.557, 0.186, 18.647], [1.55, 1.063, 18.194], [10.163, 1.334, 22.538], [4.858, 1.355, 18.971], [5.032, 5.297, 20.41], [2.998, 7.44, 18.585], [4.942, 6.595, 18.702], [9.871, 9.183, 16.774], [10.309, 3.681, 20.208], [6.671, 4.075, 20.223], [6.663, 5.113, 23.926], [6.998, 5.364, 18.464], [4.914, 9.065, 24.291], [1.317, 5.027, 19.621], [4.914, 7.697, 22.82], [8.55, 10.494, 20.155], [3.158, 3.862, 22.34], [6.662, 6.58, 22.532], [10.166, 3.862, 22.343], [10.162, 5.111, 23.929], [3.16, 1.333, 22.535], [10.226, 9.252, 20.324], [4.91, 3.815, 24.291], [1.415, 9.061, 24.292], [9.617, 5.652, 18.097], [10.162, 6.581, 22.536], [2.955, 2.544, 18.849], [1.415, 3.814, 24.303], [1.412, 1.004, 24.353], [8.412, 1.008, 24.352], [2.52, 7.714, 11.315], [8.409, 6.259, 24.35], [6.67, 3.86, 22.343], [4.914, 1.006, 24.345], [4.823, 10.402, 20.494], [4.913, 2.447, 22.819], [6.67, 9.11, 22.337], [1.29, 6.281, 17.934], [1.412, 7.696, 22.818], [1.411, 6.258, 24.35], [8.413, 7.698, 22.818], [9.759, 6.894, 14.664], [8.43, 2.708, 20.618], [6.185, 8.275, 14.408], [10.318, 1.968, 19.022], [1.283, 10.383, 19.924], [10.163, 10.358, 23.923], [3.091, 9.108, 20.056], [1.474, 2.839, 20.83], [8.51, 5.271, 20.485], [3.164, 6.582, 22.536], [6.665, 10.361, 23.922], [10.165, 9.11, 22.336], [1.359, 7.981, 20.708], [6.57, 9.368, 20.195], [4.845, 7.934, 20.448], [1.412, 2.449, 22.827], [8.415, 2.451, 22.825], [3.162, 10.358, 23.922], [8.418, 3.816, 24.302], [7.766, 6.652, 15.992], [1.002, 10.178, 16.888], [3.162, 5.11, 23.927], [6.666, 1.332, 22.532], [0.268, 3.732, 12.051], [4.914, 6.258, 24.353], [8.416, 9.064, 24.293], [3.201, 4.052, 20.201], [3.162, 9.11, 22.335], [9.579, 4.906, 15.408], [9.21, 8.787, 15.003], [8.701, 3.069, 17.566], [8.362, 6.684, 19.217], [1.895, 2.253, 16.546], [3.024, 8.619, 15.649], [8.276, 1.451, 18.768], [2.613, 1.415, 13.409], [8.731, 6.422, 13.042], [3.328, 10.434, 18.461], [8.443, 7.922, 20.758], [2.881, 7.238, 8.316], [6.705, 0.677, 15.156], [6.74, 5.229, 11.886], [4.671, 2.059, 17.052], [8.342, 4.677, 16.735], [3.301, 3.42, 16.907], [8.773, 0.315, 17.345], [6.793, 7.808, 18.866], [6.747, 3.932, 15.944], [6.631, 2.578, 18.88]]}, "run_times": ["melt and quench of 2 cells with the learned potential PET-MAD, 64 runs (164 atoms): 2,657 to 6,683 s each on 4 vCPUs (AMD EPYC, Intel Xeon).", "r²SCAN relaxation, 128 runs (164 atoms): 102 to 1,099 s each on 16 vCPUs (AMD EPYC, Intel Xeon).", "HSE06 single point, 4 runs (164 atoms): 450 to 1,037 s each on 16 vCPUs (AMD EPYC, Intel Xeon)."]}